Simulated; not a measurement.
{"formula": "BaZn2AlSn", "space_group": "I4mm", "property": "optical response and colour of a metal", "method": {"name": "r²SCAN", "program": "dft", "known_error": "In our tests on 21 metals, its reflectance near 633 nm missed the measured one by 4 percentage points in the median, but by 19 to 28 in copper, TiN and AuAl₂, and in an earlier test by 38 in VN."}, "notes": ["The spectrum is that of independent particles, without local fields or spin–orbit coupling. The free electrons' damping isn't calculated, but taken as 0.1 eV. The transitions between bands are smeared by 0.1 eV, and their lifetimes, which would smooth peaks and dips, are left out.", "A reflectance is a flat surface's at normal incidence, and the colour is that of its mirror reflection in daylight. They and ε are means over polarisations. The film is free-standing and has that mean ε, and the sunlight is AM1.5G. The sphere is far smaller than the wavelength, and a value for a range is a mean over photon energy. The dip is the lowest clear local minimum from 390 to 750 nm, and its place is only rough.", "The lowest plasmon is taken as the first energy at which ε₁ rises through zero with an ε₂ under 2, or under 5 if that zero is sharp. The strongest peak of energy loss can lie far higher. Over 8 eV ε₁ often grazes zero, so the plasmon can be many eV wide, and another zero could have counted. Its energy hasn't been tested against measurement."], "values": {"unscreened_plasma_energy_of_free_electrons_eV": 4.52, "least_unscreened_plasma_energy_over_polarisations_eV": 4.18, "polarisation_of_plasmon_and_onset": "across c", "lowest_plasmon_eV": 11.53, "interband_onset_eV": null, "reflectance_percent": {"450 nm": 55, "550 nm": 56, "633 nm": 51, "650 nm": 51}, "permittivity_at_633_nm": {"ε1": 6.4, "ε2": 22}, "dip_in_reflectance": {"wavelength_nm": 720, "reflectance_percent": 46}, "interband_ε2": {"0.5 eV": 35, "0.75 eV": 35, "1 eV": 18, "1.25 eV": 15, "1.5 eV": 18, "2 eV": 22, "3 eV": 18, "5 eV": 4.8}, "colour_CIELAB": {"L*": 79, "a*": -2, "b*": -1, "C*": 2}, "sunlight_absorbed_by_an_opaque_piece_percent": 44, "daylight_through_a_10_nm_film_percent": 20, "width_of_hyperbolic_range_eV": 0.0, "absorption_of_a_small_sphere_in_water_um2_per_um3": {"400 to 700 nm": 12, "700 to 1350 nm": 7.0}, "mean_interband_ε2_from_800_to_2500_nm": 24}, "structure": {"cell": {"a": 4.64, "c": 11.208}, "sites": [["Ba", "2a", 0, 0, 0], ["Zn", "4b", 0, 0.5, 0.2358], ["Al", "2a", 0, 0, 0.6234], ["Sn", "2a", 0, 0, 0.3729]], "relaxed_in": "r²SCAN", "starting_structure": "a calculated one from the Open Quantum Materials Database"}, "ground_state": {"method": "r²SCAN", "program": "dft", "energy_above_hull_meV_per_atom": 34, "magnetic_order": "none"}, "notes_on_the_results": {"notes": ["The free electrons' plasma energy is 4.52 eV (4.7 across c and 4.2 along c). The plasmon is given for light polarised across c, where the crystal conducts best. That polarisation's ε₁ first rises through zero at 1.33 eV, but with an ε₂ of 15 that is too damped to count as a plasmon. The lowest zero that is sharp, or has little loss, is the plasmon at 11.53 eV.", "Up to 8 eV, the mean ε₂ of the transitions between bands has a local peak of 24 at 2.2 eV. For light polarised across c, the ε₂ of the transitions between bands is already over 1 at 0.3 eV, the lowest energy that is looked at, so no onset is given. A clear window, in which it stays under 1 just above the plasmon, is looked for only where the plasmon lies under 5 eV.", "Between 0.5 and 5 eV, a small sphere of it in water absorbs with its most prominent peak at 1.64 eV, where its cross-section for each volume is 8.7 μm² per μm³ and ε is 3.5 + 15i for the polarisation that absorbs most. By 5 eV that cross-section has risen further, to 107. The sphere's plasmon needs ε₁ near −3.5 and a small ε₂.", "From 1.03 eV to 1.32 eV, ε₁ is negative for one polarisation and positive for another, and that is the widest of several such stretches. But to count as hyperbolic it has to be larger in size than ε₂ in both, and no such range is 0.05 eV wide. Within that stretch it comes nearest at 1.20 eV, where ε is −5.6 + 15i across c and 6.2 + 18i along c."]}, "run_times": {"this_property": ["r²SCAN single point with independent-particle optics (5 atoms, 512 k-points, 66 bands, k·p interpolation between the k-points): 45 s on 4 vCPUs (AMD EPYC)."]}}